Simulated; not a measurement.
{"formula": "La2Zn2Si", "space_group": "C2/m", "property": "relaxed structure and formation energy", "method": {"name": "r²SCAN", "program": "dft", "known_error": "On alloys and other crystals with few anions or none in our tests, it missed measured formation enthalpies by 0.05 eV per atom and volumes by 1.5% on average. Its competing phases and elements may have used any of our builds. Put on one zero, their energies agreed within 0.13 meV per atom in nine of ten, but about one magnetic run in fifty ended in another state."}, "notes": ["A learned potential took the relaxation's first steps, and DFT finished it. No distortion of lower symmetry was looked for, except any that an order of spins or orbitals brings, so the crystal may be unstable against one.", "The hull is built from a list of measured and predicted phases of these elements, in the same method. Most of those were relaxed by a learned potential and then loosely by DFT, which in a few left the potential's cell as it was.", "The states at the Fermi level are averaged over about 0.1 eV.", "A label such as La1 counts that element's sites, in the structure's order.", "The formation energy is relative to double hcp La, hcp Zn and diamond Si.", "Our list of phases has no other structure of this formula, so none was compared."], "values": {"formation_energy_eV_per_atom": -0.536, "energy_above_hull_meV_per_atom": 46, "cohesive_energy_eV_per_atom": 3.63, "band_gap_eV": 0.0, "states_at_fermi_level_per_eV_per_atom": 0.73, "unenhanced_sommerfeld_coefficient_mJ_per_K2_per_mol_of_atoms": 1.72, "density_g_per_cm3": 5.91, "volume_Å3_per_atom": 24.54, "magnetic_order": "none", "dimensions_of_bonding": 3, "is_polar": false, "nearest_neighbours_Å": {"Zn–Zn": 2.43, "Zn–Si": 2.45, "La–Si": 3.17, "La–Zn": 3.17}, "neighbours": {"La1": "6 Zn at 3.17 to 3.28 Å, 2 Si at 3.17 Å and 8 La at 3.71 to 4.27 Å", "La2": "4 Si (2 at 3.21, 1 at 3.30 and 1 at 3.41 Å), 7 Zn at 3.23 to 3.36 Å and 7 La at 4.10 to 4.27 Å", "Zn1": "1 Zn at 2.43 Å, 2 Si at 2.45 Å and 6 La at 3.17 to 3.36 Å", "Zn2": "1 Si at 2.52 Å, 1 Zn at 2.84 Å (Si–Zn–Zn 111°) and 7 La at 3.24 to 3.33 Å", "Si": "3 Zn (2 at 2.45 and 1 at 2.52 Å) and 6 La at 3.17 to 3.41 Å"}, "lowest_mixture_of_other_formulas": [{"formula": "La3Zn2Si2", "space_group": "Immm", "share_of_atoms": 0.7, "formation_energy_eV_per_atom": -0.66, "structure_is_by_analogy": true}, {"formula": "LaZn2", "space_group": "Imma", "share_of_atoms": 0.3, "formation_energy_eV_per_atom": -0.4, "structure_is_from": "the Materials Project"}], "energy_above_that_mixture_meV_per_atom": 46}, "structure": {"cell": {"a": 11.547, "b": 4.186, "c": 11.253, "beta": 115.54}, "sites": [["La", "4i", 0.1099, 0, 0.3969], ["La", "4i", 0.2915, 0, 0.8588], ["Zn", "4i", 0.0377, 0, 0.9144], ["Zn", "4i", 0.3852, 0, 0.3813], ["Si", "4i", 0.4337, 0, 0.1837]], "relaxed_in": "r²SCAN", "before_relaxation": {"source": "a calculated one from the Alexandria database", "space_group": "C2/m", "cell": {"a": 11.536, "b": 4.201, "c": 11.31, "beta": 116.08}, "sites": [["La", "4i", 0.108, 0, 0.3958], ["La", "4i", 0.2931, 0, 0.8593], ["Zn", "4i", 0.0396, 0, 0.9148], ["Zn", "4i", 0.3827, 0, 0.3817], ["Si", "4i", 0.4313, 0, 0.1836]]}}, "notes_on_the_results": {"notes": ["No lower state came from starting with parallel or opposed spins. The relaxation ended with a net 0.08 μB in its cell of 10 atoms, which counts as only a trace, so the final run had no spin."]}, "run_times": {"relaxation_and_ground_state": ["The learned potential PET-MAD, first guess at the structure, which DFT may not use (10 atoms): 10 s on 4 vCPUs (Intel Xeon).", "r²SCAN single point, 2 runs (10 atoms): 12 s (144 k-points, light settings) and 25 s (40 k-points, spin-polarised) on 4 vCPUs (AMD EPYC).", "r²SCAN single point, 9 runs: from 13 s (10 atoms, 400 k-points) to 33 s (10 atoms, 144 k-points, spin-polarised, light settings) on 16 vCPUs (AMD EPYC), summing to 3.1 min.", "r²SCAN relaxation, 2 runs (10 atoms, 200 k-points, spin-polarised, 7 steps): 75 to 82 s each on 16 vCPUs (AMD EPYC).", "r²SCAN single point with band energies (10 atoms, 200 k-points, bands at 264 k-points): 15 s on 16 vCPUs (AMD EPYC).", "Together these used 99 vCPU-minutes."]}}